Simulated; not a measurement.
{"formula": "Zr3PtAl3", "space_group": "Cmcm", "property": "electric field gradients and quadrupole couplings", "method": {"name": "r²SCAN", "program": "dft", "known_error": "These runs use's own PAW data, which differ from the ground state's."}, "notes": ["The gradients are for atoms at rest. Vzz is the tensor's principal value of largest size. A coupling is the size of eQVzz/h, for the isotope's tabulated quadrupole moment Q (Stone, IAEA, INDC(NDS)-0833, 2021). A site's number counts its element's sites in the structure's order.", "Spin–orbit coupling is left out, which can move the gradients at and beside Pt. In our tests it moved some heavy elements' by next to nothing, and Bi's in Bi₂Se₃ by over half.", "We haven't compared a gradient at Pt with measurement, so the known error doesn't cover it."], "caution": "Some of these results are doubtful; see the notes after them.", "structure": {"cell": {"a": 3.544, "b": 10.66, "c": 13.947}, "sites": [["Zr", "4c", 0, 0.0059, 0.25], ["Zr", "8f", 0, 0.3044, 0.5946], ["Pt", "4a", 0, 0, 0], ["Al", "4c", 0, 0.2736, 0.25], ["Al", "8f", 0, 0.4137, 0.1018]], "relaxed_in": "r²SCAN", "starting_structure": "a calculated one from the Alexandria database"}, "values": {"sites": {"Zr1": {"Vzz_1e21_V_per_m2": 6.49, "asymmetry": 0.97, "isotope": "91Zr", "quadrupole_coupling_size_MHz": 27.6, "highest_NQR_line_MHz": 7.34}, "Zr2": {"Vzz_1e21_V_per_m2": -5.42, "asymmetry": 0.53, "isotope": "91Zr", "quadrupole_coupling_size_MHz": 23.1, "highest_NQR_line_MHz": 6.59}, "Pt": {"Vzz_1e21_V_per_m2": -16.8, "asymmetry": 0.88, "Vzz_axis": "at 88° to its shortest bond (to Al)"}, "Al1": {"Vzz_1e21_V_per_m2": 2.55, "asymmetry": 0.13, "isotope": "27Al", "quadrupole_coupling_size_MHz": 9.03, "highest_NQR_line_MHz": 2.7}, "Al2": {"Vzz_1e21_V_per_m2": 1.16, "asymmetry": 0.67, "isotope": "27Al", "quadrupole_coupling_size_MHz": 4.1, "highest_NQR_line_MHz": 1.15}}}, "ground_state": {"method": "r²SCAN", "program": "dft", "energy_above_hull_meV_per_atom": 91, "magnetic_order": "none"}, "notes_on_the_results": {"notes": ["By Löwdin's projections in the DFT code, Pt's d orbitals hold 8.96 electrons, and dxy + dx²−y² − (dxz + dyz)/2 − dz² is −0.04, with z along the axis of Vzz. These counts move charge from anions to cations, so they compare only between sites with like neighbours, and to about 0.03 electron. A positive imbalance makes Vzz more positive, but uneven p orbitals, which aren't counted, often outweigh it.", "The gradient at Pt is what is left of large parts that cancel.", "At Zr1, Zr2, Al1 and Al2, a coarser mesh of k-points may change the gradient by up to a quarter, or by 0.04 × 10²¹ V/m² where it is small.", "Where the asymmetry is near 1, Vzz's sign and axis say little."]}, "run_times": {"this_property": ["r²SCAN single point with electric field gradients (14 atoms, 720 k-points): 1.8 min on 4 vCPUs (Intel Xeon).", "r²SCAN single point with electric field gradients on a coarser k-mesh as a check (14 atoms, 384 k-points): 42 s on 4 vCPUs (Intel Xeon).", "r²SCAN single point (14 atoms, 384 k-points): 14 s on 16 vCPUs (AMD EPYC).", "Together these used 14 vCPU-minutes."]}}